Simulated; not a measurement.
{"step": "Si3H8* → SiH3SiHSiH3* + H*", "covered_by": "Si*, 21 in the cell, or 13.7 a nm²", "face": "NbSi₂(10-12)", "about": "Part of a network of reactions for the thermal atomic layer deposition of NbSi2 on itself. The slab was cut from the crystal at rev-vdW-DF2's lattice (a = 4.810, c = 6.607 Å), and is 7.6 Å thick, with its lowest 52% of atoms held and Si outermost. In rev-vdW-DF2 it had the lowest surface energy, by only 1 to 3%, of 24 endings of 6 low-index faces that aren't polar, each in its smallest cell, at chemical potentials midway between those of the film's equilibria with its two neighbouring solids. In rev-vdW-DF2's tests of this slab with Cl, CO and an adatom, a finer k-mesh than the energies' moved an energy of adsorption by up to 0.006 eV (0.5%), a wider cell (where the site was the same) by 0.01 eV (1.0%), and more held layers by 0.03 eV (2.5%), where the percentages are of those energies' mean size.", "method": "Plane-wave PAW DFT in our DFT code. rev-vdW-DF2 made the structures and vibrations, from starts that learned potentials proposed, and r²SCAN+rVV10, optB88-vdW and RPBE are single points on those structures. optB88-vdW is close kin to rev-vdW-DF2, so their agreement shows little. RPBE has no dispersion, so it binds large fragments too weakly, to the slab and to each other. A star marks what is adsorbed. Energies are electronic, with no zero-point energy unless they say so. PET-MAD ran with D3 dispersion. The slab is Nb27Si60, with its lowest 45 atoms held, in a cell of 1.53 nm² by 27.5 Å, with a dipole correction. Its k-mesh is 2×2 shifted for structures and 3×3 shifted for energies, which are extrapolated from a Gaussian smearing of 0.2 eV. Each energy had a search for lower electronic states. rev-vdW-DF2's also tested for a magnet, and the other methods have spin only where it found one. In a bond or a structure the slab's atoms are marked (s) and the layer's (l), and z is from the slab's highest atom under the layer alone. Atoms count as bonded within 1.22 times the sum of their covalent radii plus 0.1 Å, and hollows of different stacking aren't told apart. Wavenumbers are with the slab held still, so by the reduced mass the stretch of a bond to one of its atoms is too low, by up to about half where that atom is much the lighter. The layer is held still too, so the stretch of a heavy atom's bond to one of its light atoms can be several times too low. The layer serves as the surface. Its atoms stay near their places in the lowest arrangement found in which all touch the slab, and none of the slab's moves by over about 1.8 Å. Each energy is taken against that layer alone. Whatever the equation names is added to the whole layer. Whether such a layer would form, or last at a process's temperature, isn't tested here. Each reactant and product is at its lowest found, in a cell of its own with the whole layer. But Si3H8* was sought by landing the free molecule, so a lower form may lie behind a barrier. A path may pass through such a form, and the values still count from the given one.", "the_layer_alone_in_rev-vdW-DF2": {"copies_by_their_bonds": {"Si to 1 Nb and 1 Si": 9, "Si to 1 Si": 4, "Si to 2 Nb and 2 Si": 2, "Si to 1 Nb and 3 Si": 2, "Si to 1 Nb and 2 Si": 2, "Si to 2 Nb and 1 Si": 1, "Si to 2 Si": 1}, "contacts_of_bonding_length_between_copies": {"Si–Si": 29}}, "search": "The learned potential PET-MAD began 18 scans and 40 guesses with the bonds half made, and refined the lowest. DFT tried 3 of its lowest paths, and a lower one may exist. Moves between sites are taken to be faster than the step.", "known_errors": ["Against 15 barriers of small molecules on Ru, Rh, Ir and NiAl, derived from measurements (three are those of functionals that match molecular beams, one of them RPBE), the mean absolute error was 0.41 eV (46% of the mean size) in rev-vdW-DF2, 0.50 (55%) in r²SCAN+rVV10, 0.35 (39%) in optB88-vdW and 0.16 (18%) in RPBE. On average rev-vdW-DF2 put the 7 from the gas 0.56 eV (77%) too low, the 5 splittings on the surface 0.29 eV (31%) too low and the 3 recombinations 0.28 eV (22%) too high. In rev-vdW-DF2, 29 differences between them of over 0.2 eV (0.87 on average) were 58% off, and 86% had the right sign. So rev-vdW-DF2 missed our pass mark (0.2 eV and 25%, with differences under 50% off and 85% right in sign). RPBE met it. Trends between faces are barely tested. No measured case had a halogen, a precursor or a large ligand, or was on Mo or a silicide.", "That check is of clean faces. Among spectators only two values were checked, water's binding among O on Ru and CO's barrier to burning among O on Rh (with 0.44 of a layer, against the measured 0.5), and the mean absolute error was 0.18 eV (20% of the mean size) in rev-vdW-DF2, 0.33 (37%) in r²SCAN+rVV10, 0.18 (21%) in optB88-vdW and 0.27 (30%) in RPBE. These are too few for a pass.", "A lower arrangement may exist. A fragment that is no step's reactant has seldom had such a start.", "Of 161 random states and tops on covered faces, a search twice as long from another seed found one lower by over 0.1 eV for 29 (18%), by 1.12 eV at most, and only a higher one for 25. It found one for 1 of the 2 that had none.", "In 14 random cases with no spin in the narrower cells, VASP's r²SCAN+rVV10 gave the saddles' heights over their two ends within 0.008 eV of this program's on average (1.0% of their mean size), and 0.04 eV at worst."], "outcome": "The top is a saddle that was converged on DFT's forces, with a negative curvature along its mode. DFT relaxations from its two sides gave the structures before and after it. Those could stop at 0.05 eV/Å, so either may be a shelf and no true minimum.", "top_above_the_reactants_eV": {"covered": {"rev-vdW-DF2": 0.58, "r²SCAN+rVV10": 0.54, "optB88-vdW": 0.67, "RPBE": 0.73, "range": "0.19 eV, 30% of their mean size (0.13 eV without RPBE)"}, "clean": {"rev-vdW-DF2": 0.19, "r²SCAN+rVV10": 0.13, "optB88-vdW": 0.23, "RPBE": 0.2}}, "top_above_the_free_molecule_eV": {"covered": {"rev-vdW-DF2": -0.02, "r²SCAN+rVV10": -0.01, "optB88-vdW": -0.04, "RPBE": 1.08, "range": "1.12 eV, 390% of their mean size (0.03 eV without RPBE)", "signs": "differ, but only by RPBE's"}, "clean": {"rev-vdW-DF2": -1.33, "r²SCAN+rVV10": -1.47, "optB88-vdW": -0.89, "RPBE": 0.04}}, "top_above_the_products_eV": {"covered": {"rev-vdW-DF2": 1.53, "r²SCAN+rVV10": 1.72, "optB88-vdW": 1.69, "RPBE": 1.7, "range": "0.19 eV, 11% of their mean size (0.19 eV without RPBE)"}, "clean": {"rev-vdW-DF2": 0.93, "r²SCAN+rVV10": 0.97, "optB88-vdW": 0.98, "RPBE": 1.1}}, "reaction_energy_eV": {"covered": {"rev-vdW-DF2": -0.95, "r²SCAN+rVV10": -1.18, "optB88-vdW": -1.02, "RPBE": -0.97, "range": "0.23 eV, 22% of their mean size (0.23 eV without RPBE)", "signs": "agree"}, "clean": {"rev-vdW-DF2": -0.73, "r²SCAN+rVV10": -0.85, "optB88-vdW": -0.75, "RPBE": -0.91}}, "rise_of_the_top_from_the_clean_face_eV": {"rev-vdW-DF2": 1.31, "r²SCAN+rVV10": 1.46, "optB88-vdW": 0.85, "RPBE": 1.04, "range": "0.61 eV, 52% of their mean size (0.61 eV without RPBE)", "signs": "agree"}, "rates": {"about": "By transition-state theory, at kT/h over the highest in free energy of the top and the two sides, with no tunnelling, diffusion or count of equivalent paths. Where two fragments meet, a constant is per site, and is to be multiplied by both coverages. The adsorbate's atoms vibrate harmonically on a rigid slab, with imaginary modes and those under 50 cm⁻¹ raised to that, which understates the entropy of what is loosely bound. They leave out the layer's own vibrations and the entropy of its arrangements.", "°C": [200, 300, 400], "forward": {"rev-vdW-DF2_zero_point_change_to_the_top_eV": -0.07, "rev-vdW-DF2_prefactor_over_the_top_at_300_°C_per_s": "5.1e+11", "log10_rate_constant_per_s": {"rev-vdW-DF2": [6.3, 7.3, 7.9], "r²SCAN+rVV10": [6.7, 7.6, 8.2], "optB88-vdW": [5.4, 6.5, 7.3], "RPBE": [4.7, 5.9, 6.8], "range": [2.0, 1.7, 1.4], "range_without_RPBE": [1.3, 1.1, 0.9]}}, "backward": {"rev-vdW-DF2_zero_point_change_to_the_top_eV": -0.07, "rev-vdW-DF2_prefactor_over_the_top_at_300_°C_per_s": "4.2e+12", "log10_rate_constant_per_s": {"rev-vdW-DF2": [-2.9, -0.2, 1.7], "r²SCAN+rVV10": [-5.0, -1.9, 0.3], "optB88-vdW": [-4.6, -1.6, 0.5], "RPBE": [-4.8, -1.7, 0.4], "range": [2.1, 1.7, 1.4], "range_without_RPBE": [2.1, 1.7, 1.4]}}, "from_the_gas": {"about": "Of an ideal gas that is trapped at every collision, and then either leaves or takes this step, on 15 sites a nm².", "collisions_per_site_and_s_at_10_Pa": [8400.0, 7600.0, 7000.0], "log10_chance_per_collision": {"rev-vdW-DF2": [-4.1, -4.1, -4.1], "r²SCAN+rVV10": [-4.3, -4.2, -4.2], "optB88-vdW": [-3.9, -3.9, -3.9], "RPBE": [-15.9, -13.8, -12.3], "range": [12.0, 9.9, 8.4], "range_without_RPBE": [0.4, 0.3, 0.3]}}}, "in_rev-vdW-DF2": {"apart": {"Si3H8*": "no bond to the slab", "H*": "H to 1 Si", "SiH3SiHSiH3*": "Si to 1 Si"}, "along_the_path": {"before": {"eV_against_the_top_on_the_structures_mesh": -0.51, "parting_Si5–H7_Å": 1.5, "bonded": "no bond to the slab"}, "top": {"eV_against_the_top_on_the_structures_mesh": 0.0, "parting_Si5–H7_Å": 1.74, "bonded": "Si to 1 Si; H to 1 Si"}, "after": {"eV_against_the_top_on_the_structures_mesh": -0.85, "parting_Si5–H7_Å": 3.1, "bonded": "Si to 1 Si; H to 1 Si"}}, "at_the_top": {"bonds_to_the_slab_Å": {"Si5–Si(l)": [2.81], "H7–Si(l)": [1.7]}, "own_bonds_Å": {"Si1–H2": 1.5, "Si1–H3": 1.5, "Si1–H4": 1.5, "Si1–Si5": 2.36, "Si5–H6": 1.52, "Si5–H7": 1.74, "Si5–Si8": 2.35, "Si8–H9": 1.5, "Si8–H10": 1.5, "Si8–H11": 1.5}, "bader_charge_e": -0.28, "bader_charges_e": {"Si1": 1.95, "Si5": 0.86, "Si8": 1.97}, "work_function_eV": {"the_layer_alone": 4.68, "with_it": 4.64}, "wavenumbers_cm-1": "199i 35 51 72 88 99 121 134 171 324 368 414 430 470 515 534 617 681 809 833 849 895 901 902 904 1165 2009 2117 2123 2135 2138 2140 2145", "structure_Å": "Si1 0.00 0.00 4.97; H2 0.87 1.22 4.93; H3 -0.32 -0.35 6.39; H4 0.76 -1.14 4.36; Si5 -1.96 0.44 3.74; H6 -2.93 -0.63 4.21; H7 -2.78 0.29 2.21; Si8 -2.86 2.54 4.32; H9 -2.99 2.65 5.80; H10 -1.98 3.64 3.82; H11 -4.21 2.69 3.69; Si(l) -0.09 1.04 1.74; Si(l) -3.85 -0.34 1.04"}}, "notes": ["Si3H8* is bound differently on the clean face (Si to 2 Nb and 1 Si (×2); H to 1 Nb (×4); Si to 1 Si), so the two faces' values are of unlike states.", "Si3H8* is taken as it lands from the gas, with no full bond from its Si to the slab. A form with one may be much lower, and may be the one in which it lands on another face.", "The two faces' tops are bound in unlike ways, so their difference includes a change of path.", "In RPBE the reactant lies above the free molecule at this structure, so barriers and rates from that state mean little there."], "doubts": ["Some of these results are doubtful; see the notes after them."], "notes_on_the_results": {"doubts": ["In rev-vdW-DF2 2 of 5 starts of Si3H8* on the clean face didn't stay as they were. The lowest of those became SiH3SiH2* + SiH2* + H*, 0.49 eV below the given state, which may be short-lived.", "On PET-MAD 33 of 112 starts of Si3H8* on the clean face broke up, so it may split as it lands. Its state is only the lowest that stayed whole.", "In rev-vdW-DF2 2 of 5 starts of SiH3SiHSiH3* on the clean face didn't stay as they were. The lowest of those became SiH3SiHSiH2* + H*, 0.54 eV below the given state, which may be short-lived."]}, "run_times": ["a search for a fragment's layers with the learned potential PET-MAD (120 atoms): 4,608 s on 16 vCPUs (AMD EPYC).", "anneals by molecular dynamics, and relaxations with a learned potential, and not DFT (108 atoms): 109 s on one shared H100.", "relaxations with a learned potential, and not DFT (108 atoms): 1 s on one shared H100.", "rev-vdW-DF2 relaxation of a slab in our DFT code, 5 runs (108 atoms): 69 to 307 s each on 16 vCPUs (AMD EPYC, Intel Xeon).", "rev-vdW-DF2 single point on a slab in our DFT code, with a search for lower electronic states, 4 runs (108 to 119 atoms): 25 to 617 s each on 16 vCPUs (AMD EPYC, Intel Xeon).", "a search for a fragment's poses with the learned potential PET-MAD (119 atoms): 1,055 s on 16 vCPUs (Intel Xeon).", "a search for a step's saddles with the learned potential PET-MAD (119 atoms): 1,639 s on 16 vCPUs (AMD EPYC).", "rev-vdW-DF2 search for a saddle and its ends in our DFT code, with the learned potential PET-MAD choosing the steps (119 atoms): 812 s on 16 vCPUs (AMD EPYC).", "r²SCAN+rVV10 single point on a slab in our DFT code, with a search for lower electronic states, 2 runs (108 to 119 atoms): 235 to 526 s each on 16 vCPUs (Intel Xeon).", "optB88-vdW single point on a slab in our DFT code, with a search for lower electronic states, 2 runs (108 to 119 atoms): 135 to 140 s each on 16 vCPUs (Intel Xeon).", "RPBE single point on a slab in our DFT code, with a search for lower electronic states, 2 runs (108 to 119 atoms): 49 to 109 s each on 16 vCPUs (AMD EPYC, Intel Xeon).", "rev-vdW-DF2 force constants of an adsorbate by finite differences in our DFT code, 2 runs (119 atoms): 438 to 531 s each on 16 vCPUs (AMD EPYC)."]}